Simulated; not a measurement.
{"formula": "Eu3Ga2As4", "space_group": "C2/c", "property": "plasma frequency and Fermi velocity", "method": {"name": "r²SCAN+rVV10", "program": "The DFT code and BoltzTraP2 26.3.1", "known_error": "In our tests on 28 metals, its plasma frequencies missed the measured ones by 13% in the median and were mostly too high, most of all in the magnets Fe and FeSn, at 1.7 and 2.6 times the measured."}, "notes": ["BoltzTraP2 interpolated the bands from 2663 irreducible k-points. The sums over the Fermi surface are at 300 K, without spin–orbit coupling. The plasma frequency is Drude's, unscreened. All electrons are taken to have one mean free path λ, which isn't calculated. Correlations that make electrons heavier are left out.", "These are the figures of the magnetic order that is given, and can change much with that order.", "The remaining notes are on the crystal's structure and ground state.", "r²SCAN can make the volume of a compound of divalent Eu 5% too small."], "caution": "Some of these results are doubtful; see the notes after them.", "structure": {"cell": {"a": 13.216, "b": 10.342, "c": 6.653, "beta": 91.5}, "sites": [["Eu", "4e", 0, 0.101, 0.25], ["Eu", "8f", 0.1215, 0.3748, 0.9745], ["Ga", "8f", 0.2037, 0.1212, 0.5868], ["As", "8f", 0.1134, 0.3269, 0.4773], ["As", "8f", 0.1538, 0.0887, 0.9359]], "relaxed_in": "r²SCAN+rVV10", "starting_structure": "a calculated one from the Materials Project"}, "values": {"plasma_frequency_eV": 0.42, "rms_fermi_velocity_1e5_m_per_s": 1.88, "resistivity_times_mean_free_path_1e-16_ohm_m2": 575, "lowest_plasma_frequency_eV": 0.31, "highest_plasma_frequency_eV": 0.47, "resistivity_times_mean_free_path_along_best_axis_1e-16_ohm_m2": 462, "resistivity_times_mean_free_path_along_worst_axis_1e-16_ohm_m2": 871, "spin_polarisation_of_current_percent": 100}, "ground_state": {"method": "r²SCAN+rVV10", "program": "dft", "energy_above_hull_meV_per_atom": 31, "magnetic_order": "ferromagnetic"}, "notes_on_the_results": {"notes": ["The plasma frequency is 0.47 eV at 15° from a, 0.46 along b and 0.31 at 15° from the normal to the ab plane, with a root mean square of 0.42.", "The resistivity times λ is 462 × 10⁻¹⁶ Ω m² at 16° from a, 525 along b and 871 at 16° from the normal to the ab plane, with a harmonic mean of 575.", "The mean plasma frequency is 0.42 eV for the majority spin and 0.00 eV for the minority spin, which add in squares. In these sums the two spins have 0.05 and 0.00 states per eV and atom. With one relaxation time, the current's spin polarisation is 100%, in favour of the majority spin.", "r²SCAN+rVV10 puts europium's filled 4f states too high, so the real crystal may be a semiconductor, with no Fermi surface.", "In this method it has few carriers, whose number rests on a slight overlap of the bands, so these figures are only rough.", "The remaining notes are on the crystal's structure and ground state.", "r²SCAN puts europium's filled 4f states too high, which often closes a gap, and then makes its magnetic order unreliable. In that functional the crystal's electrons nearly fill whole bands, so the real one may well be a semiconductor.", "r²SCAN+rVV10 can choose the wrong magnetic order in a metal."]}, "run_times": {"this_property": ["r²SCAN+rVV10 single point with band energies, 21 runs (18 atoms, 192 k-points, spin-polarised): from 1.9 min (bands at 252 k-points) to 5.6 min (bands at 320 k-points) on 16 vCPUs, summing to 73 min.", "BoltzTraP2, band interpolation and Boltzmann transport, 5 runs (18 atoms, 45 bands): from 5 s (55 irreducible k-points) to 40 s (2,663 irreducible k-points) on 4 vCPUs (Intel Xeon), summing to 67 s.", "Together these used 20 vCPU-hours."]}}